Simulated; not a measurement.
{"formula": "Ca2GaRhO5", "space_group": "Cmc2_1", "property": "Bader charges", "method": {"name": "r²SCAN, with Bader's analysis of the density", "program": "our DFT code", "known_error": "In our tests on over 100 crystals, our DFT code's and VASP's mean charges of an element differed by 0.01 e in the median, and by about 0.3 e at most, in perchlorates, where our DFT code's match a calculation with all the electrons."}, "notes": ["Sites are numbered by element in the order of the structure's list, and are given only where an element's atoms differ by 0.05 e or more.", "A Bader charge is not an oxidation state: in a salt it's usually smaller, and in an alloy it also counts how the atoms share the space.", "Our own script averages the atoms' charges, and gives any maximum of the density on a bond between two like atoms of a non-metal or metalloid to those atoms.", "The remaining notes are on the crystal's structure and ground state.", "In our tests on compounds of Rh, Ir, Pd, Pt or Au with oxygen or a halogen, the gap in r²SCAN was typically 30 to 50% narrower than HSE06's, which may itself be too wide."], "structure": {"cell": {"a": 3.219, "b": 12.875, "c": 10.188}, "sites": [["Ca", "4a", 0, 0.0976, 0], ["Ca", "4a", 0, 0.1455, 0.3691], ["Ga", "4a", 0, 0.466, 0.2206], ["Rh", "4a", 0, 0.2193, 0.642], ["O", "4a", 0, 0.0616, 0.6294], ["O", "4a", 0, 0.2726, 0.011], ["O", "4a", 0, 0.3085, 0.2651], ["O", "4a", 0, 0.3823, 0.6697], ["O", "4a", 0, 0.4961, 0.8931]], "relaxed_in": "r²SCAN", "starting_structure": "a calculated one from the Alexandria database"}, "values": {"mean_charges_e": {"Ca": 1.58, "Ga": 1.91, "Rh": 1.26, "O": -1.26}, "charges_of_unlike_sites_e": {"O1": -1.23, "O2": -1.18, "O3": -1.15, "O4": -1.35, "O5": -1.41}, "mean_basin_volumes_Å3": {"Ca": 11.4, "Ga": 7.9, "Rh": 12.4, "O": 12.5}}, "ground_state": {"method": "r²SCAN", "program": "our DFT code", "energy_above_hull_meV_per_atom": 28, "magnetic_order": "none"}, "run_times": {"this_property": ["Our DFT code, r²SCAN single point with Bader charges (18 atoms, 180 k-points): 45 s on 4 vCPUs (AMD EPYC)."]}}